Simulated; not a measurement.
{"formula": "In3Sn", "space_group": "Fm-3m", "property": "plasma frequency and Fermi velocity", "method": {"name": "r²SCAN", "program": "The DFT code and BoltzTraP2 26.3.1", "known_error": "In our tests on 28 metals, its plasma frequencies missed the measured ones by 13% in the median and were mostly too high, most of all in the magnets Fe and FeSn, at 1.7 and 2.6 times the measured."}, "notes": ["BoltzTraP2 interpolated the bands from 2925 irreducible k-points. The sums over the Fermi surface are at 300 K, without spin–orbit coupling. The plasma frequency is Drude's, unscreened. All electrons are taken to have one mean free path λ, which isn't calculated. Correlations that make electrons heavier are left out.", "The remaining notes are on the crystal's structure and ground state.", "r²SCAN puts grey tin, the reference for Sn, about 0.1 eV per atom too far below white tin, the metal (against the real difference in Mehl et al., arXiv:2010.07168). So a metal's formation energy can be about 0.1 eV too high for each Sn atom, as our fit to measured intermetallics also finds, with a wide scatter. That changes its energy above the hull only where elemental Sn is a competing phase."], "caution": "The crystal's structure or ground state is in some doubt; see the notes after the results.", "values": {"plasma_frequency_eV": 9.6, "rms_fermi_velocity_1e5_m_per_s": 14.2, "resistivity_times_mean_free_path_1e-16_ohm_m2": 7.91}, "structure": {"cell": {"a": 7.553}, "sites": [["In", "4a", 0, 0, 0], ["In", "8c", 0.25, 0.25, 0.25], ["Sn", "4b", 0.5, 0.5, 0.5]], "relaxed_in": "r²SCAN", "starting_structure": "a calculated one from the Alexandria database"}, "ground_state": {"method": "r²SCAN", "program": "dft", "energy_above_hull_meV_per_atom": 89, "magnetic_order": "none"}, "notes_on_the_results": {"notes": ["On their own k-mesh, these sums have 0.47 states per eV and atom at the Fermi level.", "The remaining notes are on the crystal's structure and ground state.", "Another structure of this formula, one from the Materials Project in space group C2/m, lies 11 meV per atom below the crystal."]}, "run_times": {"this_property": ["r²SCAN single point with band energies, 9 runs (4 atoms, 432 k-points): from 7 s (bands at 35 k-points) to 30 s (bands at 320 k-points) on 4 vCPUs (Intel Xeon), summing to 2.8 min.", "r²SCAN single point with band energies, 2 runs (4 atoms, 432 k-points): 6 s (bands at 1,059 k-points) and 13 s (bands at 2,925 k-points) on 16 vCPUs (AMD EPYC).", "BoltzTraP2, band interpolation and Boltzmann transport, 6 runs (4 atoms, 4 bands): from 7 s (35 irreducible k-points) to 1.9 min (2,925 irreducible k-points) on 4 vCPUs (AMD EPYC), summing to 2.7 min.", "Together these used 27 vCPU-minutes."]}}